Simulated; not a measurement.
{"series": "Ions by the loss of X from Si(NHMe)X2, in the gas", "what_changes": "the ligand X", "about": "These values are gathered from the members' own records, and the series may have further members that aren't given here. A pair of members is compared in the methods that have both. The methods disagree on it if two put it in opposite orders, each by more than any stated margin, and it's otherwise too close to tell if one is within that margin. Signs are counted likewise. A percentage is null where the mean size is within the margin. Agreement between methods doesn't show that they're right.", "quantities": [{"quantity": "the threshold at 0 K of dissociative attachment, with the electron on what is lost, in eV", "methods_and_checks": ["A threshold is the least energy that an electron has to bring for the parts at rest, with no barrier or resonance calculated, and a negative one means that the step gives out energy. Single points in PySCF, in a triple-zeta basis with diffuse functions (quadruple zeta for CCSD(T)), on ωB97X-D3(BJ) structures, with a shared spin–orbit shift and, unless the value is vertical, zero-point energy. A member may never have been made. Each ion has the lowest form that any start reached. Other isomers weren't searched for, and may lie lower. Thresholds of attachment aren't checked against measurements."], "members": [{"member": "e⁻ + SiMe2(NHMe) → SiMe(NHMe) + CH3⁻ (X = Me)", "ωB97M-V": 1.85, "PBE0-D3(BJ)": 2.21, "r²SCAN-D4": 2.22, "B2GP-PLYP-D3(BJ)": 2.03, "CCSD(T)": 1.91}, {"member": "e⁻ + SiF2(NHMe) → SiF(NHMe) + F⁻ (X = F)", "ωB97M-V": 0.98, "PBE0-D3(BJ)": 1.28, "r²SCAN-D4": 1.45, "B2GP-PLYP-D3(BJ)": 1.14, "CCSD(T)": 1.13}], "agreement": {"margin": 0.05, "all methods": {"on_each_member's_sign": {"agree": 2, "disagree": 0}, "on_each_pair's_order": {"agree": 1, "disagree": 0}}, "PBE0-D3(BJ) against ωB97M-V": {"on_each_member's_sign": {"agree": 2, "disagree": 0}, "on_each_pair's_order": {"agree": 1, "disagree": 0}, "mean_difference": 0.33, "mean_absolute_difference_as_percent_of_the_mean_size": 23.3, "mean_absolute_difference_in_changes_between_members_as_percent_of_their_mean_size": 6.9}, "r²SCAN-D4 against ωB97M-V": {"on_each_member's_sign": {"agree": 2, "disagree": 0}, "on_each_pair's_order": {"agree": 1, "disagree": 0}, "mean_difference": 0.42, "mean_absolute_difference_as_percent_of_the_mean_size": 29.7, "mean_absolute_difference_in_changes_between_members_as_percent_of_their_mean_size": 11.5}, "B2GP-PLYP-D3(BJ) against ωB97M-V": {"on_each_member's_sign": {"agree": 2, "disagree": 0}, "on_each_pair's_order": {"agree": 1, "disagree": 0}, "mean_difference": 0.17, "mean_absolute_difference_as_percent_of_the_mean_size": 12.0, "mean_absolute_difference_in_changes_between_members_as_percent_of_their_mean_size": 2.3}, "CCSD(T) against ωB97M-V": {"on_each_member's_sign": {"agree": 2, "disagree": 0}, "on_each_pair's_order": {"agree": 1, "disagree": 0}, "mean_difference": 0.105, "mean_absolute_difference_as_percent_of_the_mean_size": 7.4, "mean_absolute_difference_in_changes_between_members_as_percent_of_their_mean_size": 10.3}}}, {"quantity": "the threshold at 0 K of dissociative ionisation, in eV", "methods_and_checks": ["A threshold is the least energy that an electron has to bring for the parts at rest, with no barrier or resonance calculated, and a negative one means that the step gives out energy. Single points in PySCF, in a triple-zeta basis with diffuse functions (quadruple zeta for CCSD(T)), on ωB97X-D3(BJ) structures, with a shared spin–orbit shift and, unless the value is vertical, zero-point energy. A member may never have been made. Each ion has the lowest form that any start reached. Other isomers weren't searched for, and may lie lower. The check that follows covers only the members that are marked as within it. On 16 measured thresholds of dissociative ionisation (of halomethanes, three hydrides and three carbonyls), ωB97M-V is off by a mean of 0.25 eV (2.1%), which passes the limit of 3% that was set beforehand, as do its trends."], "members": [{"member": "e⁻ + SiMe2(NHMe) → SiMe(NHMe)⁺ + CH3 + 2 e⁻ (X = Me)", "ωB97M-V": 9.68, "PBE0-D3(BJ)": 9.73, "r²SCAN-D4": 9.58, "B2GP-PLYP-D3(BJ)": 9.63, "CCSD(T)": 9.76}, {"member": "e⁻ + SiF2(NHMe) → SiF(NHMe)⁺ + F + 2 e⁻ (X = F)", "ωB97M-V": 13.43, "PBE0-D3(BJ)": 13.41, "r²SCAN-D4": 13.52, "B2GP-PLYP-D3(BJ)": 13.44, "CCSD(T)": 13.55}], "agreement": {"margin": 0.05, "all methods": {"on_each_member's_sign": {"agree": 2, "disagree": 0}, "on_each_pair's_order": {"agree": 1, "disagree": 0}}, "PBE0-D3(BJ) against ωB97M-V": {"on_each_member's_sign": {"agree": 2, "disagree": 0}, "on_each_pair's_order": {"agree": 1, "disagree": 0}, "mean_difference": 0.015, "mean_absolute_difference_as_percent_of_the_mean_size": 0.3, "mean_absolute_difference_in_changes_between_members_as_percent_of_their_mean_size": 1.9}, "r²SCAN-D4 against ωB97M-V": {"on_each_member's_sign": {"agree": 2, "disagree": 0}, "on_each_pair's_order": {"agree": 1, "disagree": 0}, "mean_difference": -0.005, "mean_absolute_difference_as_percent_of_the_mean_size": 0.8, "mean_absolute_difference_in_changes_between_members_as_percent_of_their_mean_size": 5.1}, "B2GP-PLYP-D3(BJ) against ωB97M-V": {"on_each_member's_sign": {"agree": 2, "disagree": 0}, "on_each_pair's_order": {"agree": 1, "disagree": 0}, "mean_difference": -0.02, "mean_absolute_difference_as_percent_of_the_mean_size": 0.3, "mean_absolute_difference_in_changes_between_members_as_percent_of_their_mean_size": 1.6}, "CCSD(T) against ωB97M-V": {"on_each_member's_sign": {"agree": 2, "disagree": 0}, "on_each_pair's_order": {"agree": 1, "disagree": 0}, "mean_difference": 0.1, "mean_absolute_difference_as_percent_of_the_mean_size": 0.9, "mean_absolute_difference_in_changes_between_members_as_percent_of_their_mean_size": 1.1}}}]}